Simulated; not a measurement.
{"reaction": "[Hg(HSO₄)(H₂O)₅]⁺ ⇌ [Hg(SO₄)(H₂O)₅] + H⁺", "what": "Loss of a proton from Hg(II) with 1 × sulfate, at a net charge of +1", "ligand": {"name": "sulfate", "as_a_neutral_molecule": "H₂SO₄", "SMILES_without_its_movable_protons,_and_with_its_donors_numbered": "[O-:1]S([O-:2])(=[O:3])=[O:4]"}, "about": "An equilibrium in water at 25 °C and infinite dilution, of the sort that decides what wet etches, cleans and polishes dissolve and keep in solution. A complex here has one central atom, and is given in its lowest form found, with whatever number of bound waters that has. Ions and ligands are crossed to fill series, so many of these species would really precipitate, polymerise or react further, or form too slowly to be seen, and none of that is considered.", "series": ["Loss of a proton from M(II) with 1 × sulfate, at a net charge of +1", "Loss of a proton from Hg(II) with 1 × L, at a net charge of +1", "Loss of a proton from Hg(II) with n × sulfate, at a net charge of +3 − 2n", "Loss of a proton from Hg(II) with 1 × sulfate, at a net charge of q"], "method": {"solvent": "There are two models of the water, both inside a continuum. The fuller one gives each solute 12 explicit outer waters, beyond any that are bound to its centre. The other has no outer waters. The continuum has no hydrogen bonds, and hydrates small or highly charged ions too weakly, so without outer waters a reaction that neutralises charge is often too favourable by many powers of ten.", "structures": "The learned potential OrbMol-v2, with a cheap continuum and corrections from DFT, searched the number of bound waters, the donors, the protons' places, the shape and the conformation. The lowest forms were then relaxed in B3LYP-D4 by PySCF, in C-PCM water with SMD's radii, with def2-SVP on H to F, def2-TZVP on heavier atoms (less the main groups' f functions), and diffuse functions on N, chalcogens and halogens. They were ranked by their free energy in ωB97M-V, the main method, less 8 kJ/mol for each bound water, which is our estimate of its gain from outer waters. The lowest was given outer waters, as were any close second and any likely form with one or two more bound waters, which may last only among outer ones. The lowest of those was then taken, by that method and the potential's vibrations, or by DFT's own where those were in doubt. It's used in every method. The model with no outer waters uses the form from which that cluster was begun, which needn't be its own lowest. Except under its clusters, a species is described below as it is with no outer waters.", "outer_waters": "The learned potential searched about 250 arrangements of the outer waters on that form, and B3LYP-D4 relaxed the whole of the likeliest cluster in which the solute keeps its protons and ligands. Its vibrations are from one-sided differences of DFT's forces, less the potential's estimate of their anharmonic error. A solute X has the chemical potential of X(H₂O)₁₂, less that of (H₂O)₁₂ at a twelfth of the liquid's concentration. One minimum so stands for the liquid's many arrangements. Bound waters may come off as it relaxes, which leaves more than 12 outer ones, and those further ones are subtracted at water's own chemical potential. The solute's conformation isn't searched again among the waters, so it may keep an inner hydrogen bond that they would really open. A free ligand, or an ion with only water's ligands, usually has the mean of two or three independent searches. Any CCSD(T) value with outer waters is ωB97M-V's, plus what CCSD(T) changes in the reaction without them, in which each proton is for this counted as H₃O⁺ less H₂O. There is none if a species has another form among the waters.", "free_energies": "All methods share the terms for nuclear motion: a rigid rotor with B3LYP-D4's unscaled harmonic vibrations, from differences of its forces, with Grimme's free-rotor entropy for modes under about 100 cm⁻¹. Small imaginary wavenumbers, which waters' nearly free turns often give, count as real. The terms include the spin's multiplicity and the symmetry number, which for a complex and its clusters is that of its donors on the nearest ideal polyhedron, halved if it's chiral and its ligand isn't. A linear complex has the whole molecule's, if that is larger. Other forms, conformers and orbital degeneracy aren't counted. Solutes are at 1 mol/L, and water is the pure liquid.", "energies": "Final energies are single points by PySCF, in the def2-TZVPD basis with density fitting, in SMD's continuum of water at 25 °C, with SMD18's radii for Br and I and at least 2 Å for each metal. Elements past Kr have def2's scalar-relativistic core potentials, and there is no other relativity, no spin–orbit coupling and no counterpoise correction. The second continuum is C-PCM, with 1.2 times the van der Waals radii (1.32 Å for H, and at least 2.4 Å for metals) and no surface tensions. The values in a vacuum are on the same structures. There most ions with two or more negative charges don't bind their last electrons, which only the basis holds in. CCSD(T) is a composite estimate of its basis limit in a vacuum, with ωB97M-V's solvation energy added: Hartree–Fock in quadruple zeta, MP2's correlation extrapolated from triple and quadruple zeta (both by PySCF), and Psi4's DLPNO-CCSD(T) less its local MP2 in triple zeta, with its normal cut-offs, but for a tight one on pairs and looser ones on triples. The bases are jun-cc-pV(n+d)Z for H, B to F and Al to Cl, cc-pwCVnZ for the d block, and aug-cc-pwCVnZ less its highest diffuse shell for the heavier p block, with core potentials from Cu on. The d block's outer cores and the heavier p block's d shells are correlated, and other cores are frozen. On 14 small reactions of ours, the local approximation was 0.014 eV (0.6% of their mean size) from canonical CCSD(T) on average, and at most 0.04 eV (3%), and bound every complex a little too weakly.", "water": "With outer waters, a water molecule's chemical potential is the step from (H₂O)₁₂ to (H₂O)₁₃, by the means of about 16 searches of each. Without them, it's that of one molecule in the continuum, at 55.34 mol/L.", "protons": "With outer waters, the proton's chemical potential is calculated, as the step from (H₂O)₁₂ to H⁺(H₂O)₁₂. Without them it isn't calculated: its hydration free energy is −1112.5 kJ/mol, which Tissandier and colleagues derived from measurements (as given by Kelly, Cramer and Truhlar, J. Phys. Chem. B 111, 408).", "properties": "Charges, spins and Wiberg's bond orders are of ωB97M-V's orbitals in SMD, in intrinsic atomic orbitals that are built on the free atoms' Hartree–Fock orbitals. The frontier levels are that calculation's too, where the lowest empty one is often a diffuse state, and the dipole is about the centre of mass.", "tests": "Of 464 species that were searched again with twice the starts, 13 came out over 14 kJ/mol lower with outer waters, which is 2.5 powers of ten in a constant, and 13 as much higher. The largest fall was 25 kJ/mol. Of 925 searches of outer waters on ions that had several, 1 ended over 25 kJ/mol above their middle one, or the lower of two. Such a stray is left out, but wouldn't be noticed in a complex with a ligand, which nearly always has only one. In 189 reactions with no outer waters, ωB97M-V/def2-QZVPPD was 2.9 kJ/mol from the main method on average (4.2% of their free energies' mean size). In 189 reactions with no outer waters, ωB97M-V by Psi4 was 0.9 kJ/mol from the main method on average (1.3% of their free energies' mean size).", "runs": "The runs below include those on rival forms, whose warnings needn't apply to the forms that are used."}, "results": [{"model": "with 12 outer waters", "equation": "[Hg(HSO₄)(H₂O)₅]⁺ ⇌ [Hg(SO₄)(H₂O)₅] + H⁺", "known_error": "Against 183 pKa values of complexes and oxoacids that were measured, or follow from measured constants, ωB97M-V's values with 12 outer waters were 1.6 powers of ten off on average (26% of their mean size), with a mean error of −0.3. The other methods' average misses were: PBE0-D3(BJ) 2.2, r²SCAN-D4 2.6, CCSD(T) 2.1 (on 81). Between like-charged cases that differ only in the ion or the ligand, the 1548 changes were off by 55% of their measured mean size, and 90% of the 1221 of a power of ten or more had the right sign. Within one oxidation state, the 563 changes were off by 80% of their measured mean size, and 85% of the 362 of a power of ten or more had the right sign. The check of ωB97M-V, whose marks were 2 powers of ten, 50% and 85%, was missed. For the 50 with this case's charges, the mean error was −0.1, with a standard deviation of 2.5. For the 3 with this ion, the mean error was +0.3. Too few have this ligand to give an error for those.", "scatter": "Independent searches of one solute's outer waters scatter by about 6 kJ/mol, which here is a standard deviation of about 1.4 in the value.", "pKa": {"ωB97M-V": -0.8, "PBE0-D3(BJ)": 0.2, "r²SCAN-D4": -1.1, "CCSD(T)": -0.9}, "agreement": "The 4 methods differ in sign, and span 1.3. They share the structures and the model of the water, whose errors aren't in that spread."}, {"model": "with no outer waters", "equation": "[Hg(HSO₄)(H₂O)₅]⁺ ⇌ [Hg(SO₄)(H₂O)₅] + H⁺", "known_error": "Against 184 pKa values of complexes and oxoacids that were measured, or follow from measured constants, ωB97M-V's values with no outer waters were 3.7 powers of ten off on average (61% of their mean size), with a mean error of −1.6. The other methods' average misses were: PBE0-D3(BJ) 3.7, r²SCAN-D4 3.6, LC-ωPBE-D3(BJ) 3.8, CCSD(T) 4.3 (on 98). Between like-charged cases that differ only in the ion or the ligand, the 1583 changes were off by 91% of their measured mean size, and 87% of the 1256 of a power of ten or more had the right sign. Within one oxidation state, the 564 changes were off by 118% of their measured mean size, and 85% of the 363 of a power of ten or more had the right sign. The check of ωB97M-V, whose marks were 2 powers of ten, 50% and 85%, was missed. For the 50 with this case's charges, the mean error was −2.6, with a standard deviation of 3.1. For the 3 with this ion, the mean error was −1.8. Too few have this ligand to give an error for those.", "pKa": {"ωB97M-V": -3.3, "PBE0-D3(BJ)": -0.8, "r²SCAN-D4": -2.2, "LC-ωPBE-D3(BJ)": -0.7, "CCSD(T)": -1.6}, "agreement": "The 5 methods agree in sign, and span 2.6, or 79% of ωB97M-V's value. They share the structures and the model of the water, whose errors aren't in that spread.", "in_another_continuum": {"ωB97M-V in C-PCM": -4.9}}], "free_energy's_parts_kJ_per_mol": {"ωB97M-V energy in a vacuum": 945.3, "ωB97M-V SMD solvation": 196.4, "the protons' cited hydration": -1112.5, "B3LYP-D4 nuclear motion, with spin and symmetry": -47.7, "total with no outer waters": -18.6, "ωB97M-V change to the model with outer waters": 14.0, "total with 12 outer waters": -4.6}, "species": [{"species": "[Hg(HSO₄)(H₂O)₅]⁺", "spin": "singlet", "coordination_number": 6, "shape": "octahedral", "opposite_each_other": ["H₂O and H₂O", "H₂O and H₂O", "H₂O and sulfuryl O of HSO₄"], "bonds_to_the_centre": [{"donor": "sulfuryl O of HSO₄", "B3LYP-D4_lengths_Å": [2.457], "ωB97M-V_bond_orders": [0.1]}, {"donor": "H₂O", "B3LYP-D4_lengths_Å": [2.348, 2.358, 2.389, 2.397, 2.545], "ωB97M-V_bond_orders": [0.16, 0.14, 0.13, 0.12, 0.08]}], "ωB97M-V_charges_e": {"Hg": 1.53, "HSO₄": -0.94, "H₂O, on average": 0.08}, "the_ligands'_movable_protons_are_on": {"sulfuryl O": 1}, "most_positive_proton": {"on": "O", "ωB97M-V_charge_e": 0.439, "B3LYP-D4_bond_length_Å": 0.972}, "ωB97M-V_levels_eV": {"highest filled": -10.58, "lowest empty": -0.405}, "ωB97M-V_dipole_D": 23.38, "ωB97M-V_SMD_solvation_energy_kJ_per_mol": -517.6, "CCSD_T1_diagnostic": 0.014, "B3LYP-D4_zero_point_energy_kJ_per_mol": 392.4, "symmetry_number": 4, "searched": {"relaxations by the learned potential": 220, "constitutions ranked by DFT": 19, "forms that DFT began to relax": 9}, "B3LYP-D4_harmonic_wavenumbers_cm⁻¹": "20 28 35 37 44 47 52 58 60 66 69 79 90 120 144 193 208 224 235 277 283 296 356 400 424 439 449 464 468 496 534 539 560 563 572 575 593 794 798 855 1012 1112 1216 1334 1567 1568 1572 1572 1583 3172 3376 3733 3735 3736 3738 3781 3811 3812 3814 3816", "B3LYP-D4_atoms_Å": "Hg 0.000 0.000 0.000; O -0.621 0.635 2.291; S -1.495 1.789 2.587; O -2.950 1.375 2.085; O -1.102 2.966 1.808; O -1.664 2.032 4.000; O -2.453 0.542 -0.408; O -0.784 -2.140 0.603; O 0.269 2.291 -0.435; O 2.195 -0.482 0.834; O 0.445 -0.652 -2.255; H -0.169 2.708 0.350; H 2.347 0.048 1.634; H 0.173 0.062 -2.857; H -2.564 1.188 -1.126; H -0.590 -2.787 -0.098; H 2.868 -0.179 0.201; H 1.210 2.527 -0.369; H -1.754 -2.121 0.668; H -0.114 -1.410 -2.497; H -2.929 -0.256 -0.696; H -2.904 1.085 1.128", "its_clusters_with_outer_waters": [{"hydrogen_bonds_given_to_the_outer_waters": 9, "hydrogen_bonds_taken_from_them": 5, "ωB97M-V_charge_on_them_e": 0.4, "B3LYP-D4_bonds_to_the_centre_Å": {"sulfuryl O of HSO₄": [2.593], "H₂O": [2.246, 2.344, 2.445, 2.469, 2.47]}, "ωB97M-V_chemical_potential_less_that_with_no_outer_waters_kJ_per_mol": -19.4}], "the_first_cluster's_B3LYP-D4_atoms_Å": "Hg 0.000 0.000 0.000; O -0.439 1.637 1.962; S -1.141 2.927 1.800; O -2.591 2.566 1.266; O -0.496 3.745 0.768; O -1.374 3.618 3.048; O -2.095 0.841 -0.632; O -1.095 -2.212 0.071; O 0.854 2.056 -1.011; O 1.557 -1.035 1.245; O 0.812 -0.800 -2.191; H 0.780 2.790 -0.370; H 1.601 -0.760 2.206; H 0.097 -0.609 -2.854; H -1.938 1.347 -1.480; H -0.476 -2.777 -0.451; H 2.465 -0.916 0.858; H 1.794 1.898 -1.247; H -1.919 -2.098 -0.457; H 0.835 -1.781 -2.072; H -2.699 0.068 -0.822; H -2.518 1.899 0.509; O -3.515 -1.380 -0.908; H -4.104 -1.600 -1.645; H -4.036 -1.501 -0.069; O -4.582 -1.614 1.554; H -5.251 -2.300 1.699; H -3.769 -1.942 2.010; O 1.614 -0.419 3.836; H 0.637 -0.406 4.014; H 1.963 -1.162 4.351; O -1.301 2.330 -2.694; H -0.414 2.293 -2.268; H -1.655 3.208 -2.412; O -2.131 -2.368 2.582; H -1.659 -2.437 1.715; H -2.047 -3.238 3.001; O 0.834 -3.424 -1.441; H 1.757 -3.532 -1.084; H 0.691 -4.159 -2.054; O 3.927 -0.877 -0.001; H 4.722 -0.564 0.455; H 3.757 -0.244 -0.746; O -1.157 -0.150 -3.953; H -1.960 -0.661 -3.767; H -1.361 0.759 -3.645; O -1.084 -0.198 3.962; H -0.999 0.482 3.261; H -1.459 -0.985 3.502; O -1.962 4.706 -1.464; H -1.497 4.442 -0.641; H -2.889 4.811 -1.202; O 3.378 -3.544 -0.537; H 3.644 -2.616 -0.339; H 3.474 -4.017 0.304; O 3.047 0.733 -1.981; H 2.304 0.134 -2.242; H 3.547 0.918 -2.790"}, {"species": "[Hg(SO₄)(H₂O)₅]", "spin": "singlet", "coordination_number": 6, "shape": "octahedral", "opposite_each_other": ["H₂O and H₂O", "H₂O and H₂O", "H₂O and sulfuryl O of SO₄"], "bonds_to_the_centre": [{"donor": "sulfuryl O of SO₄", "B3LYP-D4_lengths_Å": [2.295], "ωB97M-V_bond_orders": [0.18]}, {"donor": "H₂O", "B3LYP-D4_lengths_Å": [2.389, 2.449, 2.449, 2.453, 2.456], "ωB97M-V_bond_orders": [0.13, 0.1, 0.12, 0.1, 0.11]}], "ωB97M-V_charges_e": {"Hg": 1.51, "SO₄": -1.69, "H₂O, on average": 0.04}, "most_positive_proton": {"on": "O", "ωB97M-V_charge_e": 0.435, "B3LYP-D4_bond_length_Å": 0.972}, "ωB97M-V_levels_eV": {"highest filled": -9.899, "lowest empty": -0.151}, "ωB97M-V_dipole_D": 24.57, "ωB97M-V_SMD_solvation_energy_kJ_per_mol": -321.3, "CCSD_T1_diagnostic": 0.0151, "B3LYP-D4_zero_point_energy_kJ_per_mol": 361.0, "symmetry_number": 4, "searched": {"relaxations by the learned potential": 220, "constitutions ranked by DFT": 26, "forms that DFT began to relax": 9}, "other_forms": [{"form": "[Hg(SO₄)(H₂O)₄]", "spin": "singlet", "shape": "trigonal bipyramidal", "donors": {"sulfuryl O of SO₄": 1, "H₂O": 4}, "free_energy_above_it_with_no_outer_waters_kJ_per_mol": {"ωB97M-V": 3.0, "PBE0-D3(BJ)": 0.1, "r²SCAN-D4": 4.6, "LC-ωPBE-D3(BJ)": -1.4}}, {"form": "[Hg(SO₄)(H₂O)₃]", "spin": "singlet", "shape": "seesaw", "donors": {"sulfuryl O of SO₄": 1, "H₂O": 3}, "free_energy_above_it_with_no_outer_waters_kJ_per_mol": {"ωB97M-V": 9.5, "PBE0-D3(BJ)": 4.0, "r²SCAN-D4": 13.0, "LC-ωPBE-D3(BJ)": -0.5}}], "B3LYP-D4_harmonic_wavenumbers_cm⁻¹": "23 26 30 42 48 61 64 70 78 85 88 118 124 136 154 196 211 225 229 239 281 385 389 430 439 443 446 469 491 501 504 512 551 576 590 598 886 905 912 980 1052 1131 1570 1571 1574 1582 1584 3233 3248 3737 3745 3746 3795 3796 3815 3823 3823", "B3LYP-D4_atoms_Å": "Hg 0.000 0.000 0.000; O -1.919 -2.588 -3.291; S -1.235 -2.342 -2.018; O -1.027 -0.841 -1.872; O 0.099 -3.000 -1.987; O -2.055 -2.810 -0.868; O -1.414 -1.468 1.357; O 1.726 -1.723 -0.286; O 1.272 0.891 1.814; O -1.593 1.770 0.570; O 1.128 1.675 -1.392; H 1.219 -2.309 -0.912; H -1.586 2.436 -0.137; H 1.284 1.292 -2.271; H -0.846 -2.010 1.928; H 0.707 0.964 2.602; H -1.709 -2.073 0.622; H 1.801 -2.230 0.538; H 2.016 1.837 -1.031; H 1.969 0.260 2.062; H -2.490 1.397 0.549", "its_clusters_with_outer_waters": [{"hydrogen_bonds_given_to_the_outer_waters": 9, "hydrogen_bonds_taken_from_them": 9, "ωB97M-V_charge_on_them_e": 0.09, "B3LYP-D4_bonds_to_the_centre_Å": {"sulfuryl O of SO₄": [2.249], "H₂O": [2.339, 2.461, 2.499, 2.505, 2.56]}, "ωB97M-V_chemical_potential_less_that_with_no_outer_waters_kJ_per_mol": -12.5}], "the_first_cluster's_B3LYP-D4_atoms_Å": "Hg 0.000 0.000 0.000; O -1.629 -2.164 -3.659; S -0.901 -2.155 -2.385; O -0.616 -0.696 -2.048; O 0.395 -2.865 -2.478; O -1.720 -2.714 -1.287; O -1.001 -1.208 1.897; O 1.467 -2.097 0.029; O 1.323 1.045 1.622; O -2.140 1.139 0.609; O 0.472 2.106 -1.271; H 1.326 -2.470 -0.867; H -2.235 1.917 0.012; H 0.511 1.899 -2.237; H -0.878 -0.628 2.667; H 0.662 1.240 2.333; H -0.523 -2.049 2.082; H 1.024 -2.732 0.644; H 1.351 2.450 -0.979; H 1.949 0.339 1.943; H -2.768 0.444 0.281; O -1.970 3.234 -1.145; H -1.002 3.024 -1.166; H -2.048 4.167 -0.896; O -2.177 -4.493 0.756; H -2.916 -3.963 1.136; H -1.963 -4.008 -0.069; O 2.572 -1.267 -3.312; H 1.816 -1.834 -3.050; H 3.309 -1.584 -2.770; O -3.620 -0.925 -0.396; H -2.905 -1.564 -0.623; H -3.921 -0.634 -1.289; O 3.088 -0.924 1.968; H 3.029 -1.510 2.738; H 2.695 -1.436 1.228; O -3.878 -0.326 -3.134; H -3.477 0.559 -3.288; H -3.184 -0.958 -3.407; O -4.292 -2.817 1.589; H -4.207 -2.102 0.921; H -4.107 -2.384 2.436; O 0.140 -3.664 1.843; H -0.702 -4.093 1.529; H 0.519 -4.237 2.526; O 2.758 2.805 0.034; H 2.336 2.292 0.759; H 2.799 3.718 0.357; O -0.920 1.407 3.101; H -1.508 1.466 2.314; H -1.172 2.134 3.689; O -2.657 2.157 -3.566; H -2.508 2.648 -2.721; H -3.114 2.775 -4.155; O 0.011 1.274 -3.846; H -0.161 0.438 -3.359; H -0.885 1.670 -3.910"}], "run_times": ["a search by a learned potential (OrbMol-v2, with a cheap continuum), with single points and forces by B3LYP-D4 in C-PCM water in PySCF, 2 runs (21 to 22 atoms): 345 to 393 s each on 16 vCPUs (AMD EPYC).", "relaxation of the likeliest forms by B3LYP-D4 in C-PCM water, in PySCF, 3 runs (18 to 22 atoms): 293 to 1,313 s each on 8 vCPUs (AMD EPYC).", "a search by a learned potential (OrbMol-v2, with a cheap continuum), with single points by B3LYP-D4 in C-PCM water in PySCF (3 atoms): 18 s on 8 vCPUs (AMD EPYC).", "relaxation of the likeliest forms by B3LYP-D4 in C-PCM water, in PySCF (3 atoms): 17 s on 4 vCPUs (AMD EPYC).", "vibrations by B3LYP-D4 in C-PCM water, in PySCF (3 atoms): 5 s on 4 vCPUs (AMD EPYC).", "def2-TZVPD single points in PySCF, in four functionals in SMD water, and in ωB97M-V also in C-PCM and a vacuum, 8 runs (3 to 22 atoms): 11 to 926 s each on 4 vCPUs (AMD EPYC, Intel Xeon).", "vibrations by B3LYP-D4 in C-PCM water, in PySCF, 5 runs (15 to 22 atoms): 259 to 797 s each on 16 vCPUs (AMD EPYC, Intel Xeon).", "a search of outer waters by a learned potential (OrbMol-v2, with a cheap continuum), 2 runs (57 to 58 atoms): 664 to 1,171 s each on 32 vCPUs (AMD EPYC, Intel Xeon).", "relaxation with outer waters by B3LYP-D4 in C-PCM water, in PySCF, 2 runs (57 to 58 atoms): 1,621 to 2,414 s each on 16 vCPUs (AMD EPYC, Intel Xeon).", "vibrations with outer waters by B3LYP-D4 in C-PCM water, in PySCF, 6 runs (57 to 58 atoms): 1,694 to 2,194 s each on 32 vCPUs (AMD EPYC).", "def2-TZVPD single points in PySCF, in three functionals in SMD water, 2 runs (57 to 58 atoms): 840 to 1,378 s each on 32 vCPUs (AMD EPYC, Intel Xeon)."]}